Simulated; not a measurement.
{"formula": "Ca2Ag3AsO6", "space_group": "C2/m", "property": "Seebeck coefficient against doping and temperature", "of": {"carriers": "electrons"}, "method": {"name": "Boltzmann equation at a constant relaxation time, on r²SCAN's bands with spin–orbit coupling", "program": "The DFT code and BoltzTraP2 26.3.1", "known_error": "In our only tests with gaps over 1 eV in r²SCAN, on three oxides and TiCoSb, whose gaps reach 2.2 eV, it fell short of all 14 measured coefficients, typically by a third."}, "notes": ["BoltzTraP2 interpolated the bands from 413 k-points that symmetry leaves distinct, and misses further points near the edges by about 1 meV.", "Each mass is that of one parabolic band with as many electrons and the same conductivity or Seebeck coefficient.", "The values without an axis are for grains of all orientations side by side. In so low a symmetry the axes are the conductivity's principal ones, which are found anew at each doping and temperature.", "While one sign of carrier conducts, the coefficient depends on how the relaxation time changes with energy, and not on its length. The second set of values has scattering in proportion to the density of states, which in doped crystals missed measurements by more, nearly always falling short, and sometimes had the wrong sign.", "The highest power factor is sought among the dopings of 10¹⁷ to 10²¹ per cm³ that give the coefficient the carriers' own sign, and leave the Fermi level within 0.5 eV of the gap.", "Doping only moves the Fermi level in the static crystal's bands, which is crude at 10²¹ per cm³. Phonon drag and polarons are left out, and whether the crystal can be so doped or so heated isn't calculated.", "The remaining notes are on the crystal's structure and ground state.", "r²SCAN puts Cu's and Ag's filled d levels too high, so such a compound's gap is typically 0.8 to 1.5 eV too narrow, and can close."], "caution": "Some of these results are doubtful; see the notes after them.", "structure": {"cell": {"a": 5.698, "b": 9.957, "c": 6.441, "beta": 108.19}, "sites": [["Ag", "2a", 0, 0, 0], ["Ag", "4g", 0, 0.3586, 0], ["Ca", "4h", 0, 0.1669, 0.5], ["As", "2d", 0, 0.5, 0.5], ["O", "4i", 0.1678, 0, 0.3358], ["O", "8j", 0.078, 0.3629, 0.336]], "relaxed_in": "r²SCAN", "starting_structure": "a calculated one from the Alexandria database"}, "values": {"net_doping_per_cm3": [1e+18, 1e+19, 1e+20, 1e+21], "seebeck_coefficient_microvolt_per_K": {"300 K": [-412, -221, -74, null], "600 K": [-504, -308, -132, null], "900 K": [-558, -362, -177, null]}, "seebeck_coefficient_with_scattering_by_density_of_states_microvolt_per_K": {"300 K": [-361, -176, -46, null], "600 K": [-452, -258, -91, null], "900 K": [-504, -308, -128, null]}, "seebeck_coefficient_by_axis_microvolt_per_K": {"best conducting": {"300 K": [-413, -222, -74, null], "600 K": [-505, -309, -134, null], "900 K": [-560, -363, -178, null]}, "second": {"300 K": [-411, -220, -73, null], "600 K": [-502, -306, -131, null], "900 K": [-556, -359, -174, null]}, "third": {"300 K": [-412, -220, -73, null], "600 K": [-502, -307, -131, null], "900 K": [-556, -360, -175, null]}}, "conductivity_over_relaxation_time_1e18_per_ohm_m_s": {"300 K": [0.058, 0.58, 5.5, null], "600 K": [0.056, 0.55, 5.3, null], "900 K": [0.053, 0.53, 5.1, null]}, "conductivity_over_relaxation_time_by_axis_1e18_per_ohm_m_s": {"best conducting": {"300 K": [0.099, 0.98, 9.4, null], "600 K": [0.096, 0.95, 9.2, null], "900 K": [0.092, 0.92, 8.9, null]}, "second": {"300 K": [0.041, 0.4, 3.8, null], "600 K": [0.039, 0.39, 3.7, null], "900 K": [0.037, 0.37, 3.5, null]}, "third": {"300 K": [0.034, 0.34, 3.2, null], "600 K": [0.033, 0.32, 3.1, null], "900 K": [0.031, 0.31, 3.0, null]}}, "undoped_seebeck_coefficient_microvolt_per_K": {"900 K": -468}, "undoped_seebeck_coefficient_with_scattering_by_density_of_states_microvolt_per_K": {"900 K": -780}, "undoped_seebeck_coefficient_by_axis_microvolt_per_K": {"best conducting": {"900 K": -563}, "second": {"900 K": -369}, "third": {"900 K": -338}}, "undoped_conductivity_over_relaxation_time_1e18_per_ohm_m_s": {"900 K": 0.0017}, "undoped_conductivity_over_relaxation_time_by_axis_1e18_per_ohm_m_s": {"best conducting": {"900 K": 0.0028}, "second": {"900 K": 0.0013}, "third": {"900 K": 0.0011}}, "undoped_carriers_of_each_sign_per_cm3": {"900 K": 2.5e+16}, "fermi_level_above_the_conduction_band_bottom_eV": {"300 K": [-0.06, 0.01, 0.14, null], "600 K": [-0.17, -0.05, 0.12, null], "900 K": [-0.31, -0.13, 0.09, null]}, "conductivity_mass_in_electron_masses": {"300 K": [0.49, 0.49, 0.52, null], "600 K": [0.51, 0.51, 0.53, null], "900 K": [0.53, 0.53, 0.55, null]}, "seebeck_mass_in_electron_masses": {"300 K": [0.53, 0.53, 0.55, null], "600 K": [0.54, 0.54, 0.55, null], "900 K": [0.55, 0.55, 0.56, null]}, "highest_power_factor_over_relaxation_time_1e10_W_per_m_K2_s": {"300 K": 3.4, "600 K": 9.3, "900 K": 17}, "doping_at_that_power_factor_per_cm3": {"300 K": 3e+19, "600 K": 1e+20, "900 K": 2e+20}, "seebeck_coefficient_at_that_power_factor_microvolt_per_K": {"300 K": -134, "600 K": -135, "900 K": -135}, "gap_of_these_bands_eV": 1.38}, "ground_state": {"method": "r²SCAN", "program": "dft", "energy_above_hull_meV_per_atom": 62, "magnetic_order": "none"}, "notes_on_the_results": {"notes": ["The bands have a gap of 1.38 eV, against a gap of 1.38 eV without spin–orbit coupling.", "Within 0.3 eV of their bottom, the conduction bands have minima at Γ (one valley).", "The undoped values hang on the gap, and the coefficient above all on the assumption that electrons and holes have the same relaxation time. At 900 K they hold only for a perfect crystal, since a real one's defects can outnumber so few carriers. At 300 and 600 K the gap is too wide for the sums to give them.", "A null Seebeck coefficient at one doping is where the Fermi level would lie over 0.5 eV beyond the gap, which wasn't calculated."]}, "run_times": {"this_property": ["r²SCAN+SOC single point with band energies, 3 runs (12 atoms, 4×4×4 k-mesh): from 25 s (bands at 77 k-points) to 55 s (bands at 282 k-points) on 16 vCPUs, summing to 1.8 min.", "BoltzTraP2, band interpolation and Boltzmann transport (12 atoms, 6 bands, 413 irreducible k-points): 7 s on 4 vCPUs (AMD EPYC).", "BoltzTraP2, band interpolation and search for valleys (12 atoms, 6 bands, 413 irreducible k-points): 5 s on 4 vCPUs (AMD EPYC).", "Together these used 30 vCPU-minutes."]}}